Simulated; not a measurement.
{"formula": "Sc5ZrZn6", "space_group": "Cmmm", "property": "magnetic ordering temperature, exchange couplings and magnons", "method": {"name": "r²SCAN linear response, with a classical Monte Carlo", "program": "The DFT code and UppASD 6.0.2"}, "notes": ["The spins are turned slightly, with all the electrons free to relax, and the energy is mapped on E = −Σ J e·e over pairs of unit vectors, so a positive J favours parallel spins.", "The model leaves out anisotropy, which can hold a collinear order against a small gain.", "The Curie–Weiss temperature is much rougher than an ordering temperature, and can have the wrong sign where couplings compete.", "A coupling's neighbours are the number of such pairs that an atom of its first site has, on average.", "An element's sites are numbered as they come in the structure.", "The remaining notes are on the crystal's structure and ground state.", "r²SCAN can give a metal moments that are too large, or that the real one lacks, and can choose the wrong order."], "caution": "Some of these results are doubtful; see the notes after them.", "values": {"curie_temperature_K": null, "mean_field_temperature_K": null, "curie_weiss_temperature_K": 86, "model_keeps_the_order": false, "magnon_bandwidth_meV": null, "mean_spins_with_what_they_induce_μB": {"Zr": 1.38}, "chief_couplings": [{"pair": "Zr–Zr", "distance_Å": 4.7, "neighbours": 2, "J_meV": -5.6}, {"pair": "Zr–Zr", "distance_Å": 6.67, "neighbours": 2, "J_meV": 9.7}, {"pair": "Zr–Zr", "distance_Å": 7.45, "neighbours": 4, "J_meV": 3.6}, {"pair": "Zr–Zr", "distance_Å": 8.16, "neighbours": 4, "J_meV": -0.7}, {"pair": "Zr–Zr", "distance_Å": 9.4, "neighbours": 2, "J_meV": 0.7}, {"pair": "Zr–Zr", "distance_Å": 9.99, "neighbours": 4, "J_meV": -0.8}, {"pair": "Zr–Zr", "distance_Å": 9.99, "neighbours": 8, "J_meV": 0.1}, {"pair": "Zr–Zr", "distance_Å": 13.33, "neighbours": 2, "J_meV": 1.1}]}, "structure": {"cell": {"a": 4.702, "b": 14.131, "c": 6.667}, "sites": [["Sc", "2a", 0, 0, 0], ["Sc", "4i", 0, 0.3335, 0], ["Sc", "4j", 0, 0.3336, 0.5], ["Zr", "2d", 0, 0, 0.5], ["Zn", "4l", 0, 0.5, 0.2467], ["Zn", "8n", 0, 0.1678, 0.2478]], "relaxed_in": "r²SCAN", "starting_structure": "a calculated one from the Alexandria database"}, "ground_state": {"method": "r²SCAN", "program": "dft", "energy_above_hull_meV_per_atom": 9, "magnetic_order": "ferromagnetic"}, "notes_on_the_results": {"notes": ["In this calculation it is a metal. The moments on Sc1 (0.21 μB) and Sc3 (0.20 μB) count as induced, and not as spins. Induced moments are by Hirshfeld's partitioning.", "All of one atom's couplings add up to: Zr +22.2 meV. The model fades them out between 12 and 24 Å, and each sum is of the faded ones, though the chief couplings are given whole.", "Cooled in UppASD, the model ends in a spiral with a period of about 11 Å, 10 meV per spin below this order. That gain is 48.5% of the cooled state's energy. In that state the Zr–Zr pairs at 4.70 Å that are parallel in this order have a mean cosine of −0.85, and the Zr–Zr pairs at 7.45 Å that are parallel in this order have a mean cosine of +0.28.", "In a classical Monte Carlo (UppASD) the cooled state orders at 114 K, against 165 K in mean field. Since that state isn't the collinear order that was calculated, neither of its temperatures is given as a value. Couplings from small turns may not hold so far from the calculated order, so they suggest only that turning some spins would lower it.", "The response is on a k-mesh of 384 points, with a smearing of 0.1 eV.", "A metal's distant couplings converge slowly. In our test on 142 metals of up to 16 atoms, by the force theorem, a k-mesh 1.5 times as fine, with the couplings faded out by 36 Å, changed the mean-field temperature by a median 1%. It changed those stiffnesses and magnon speeds that we would give as values by a median 3%, and one in ten by over 14%, and it reversed the order's stability against small turns in 9 of the metals."]}, "run_times": {"this_property": ["r²SCAN single point (12 atoms, 72 k-points, spin-polarised, light settings): 12 s on 4 vCPUs (AMD EPYC).", "r²SCAN single point with exchange couplings (12 atoms, 384 k-points, spin-polarised): 26 min on 8 vCPUs (Intel Xeon).", "UppASD, classical Heisenberg Monte Carlo temperature scan with the model's ground state (1 spin and 127 couplings per cell, supercells of some thousands of spins): 2.9 min on 2 vCPUs (AMD EPYC).", "Together these used 3.5 vCPU-hours."]}}